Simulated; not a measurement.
{"formula": "Ru3Rh3Pt", "space_group": "P6_3/m", "property": "Mössbauer parameters", "of": {"nucleus": "99Ru"}, "method": {"name": "r²SCAN", "program": "dft", "known_error": "In our tests its isomer shifts missed 11 measured ones by 0.06 mm/s on average, of a range of 1.9."}, "notes": ["The parameters are for atoms at rest. Velocities are for the γ ray of 89.4 keV. The coupling is eQVzz, for the excited level's tabulated quadrupole moment Q of +231 mb (Stone, IAEA, INDC(NDS)-0833, 2021).", "The isomer shift is against Ru metal, from the density at the nucleus by a straight line that is fitted to the measured shifts of 11 sites. Four of those are complex ions, which we calculated in salts of our own choice. We haven't compared this nucleus's calculated couplings with measured ones.", "Spin–orbit coupling is left out, which can move the gradients at and beside Pt. In our tests it moved some heavy elements' by next to nothing, and Bi's in Bi₂Se₃ by over half."], "caution": "Some of these results are doubtful; see the notes after them.", "structure": {"cell": {"a": 7.183, "c": 4.341}, "sites": [["Ru", "6h", 0.4818, 0.0976, 0.25], ["Rh", "6h", 0.0417, 0.8058, 0.25], ["Pt", "2c", "1/3", "2/3", 0.25]], "relaxed_in": "r²SCAN", "starting_structure": "a calculated one from the Alexandria database"}, "values": {"sites": {"Ru": {"isomer_shift_mm_per_s": -0.13, "quadrupole_coupling_mm_per_s": -0.07, "Vzz_1e21_V_per_m2": -0.9, "asymmetry": 0.58, "Vzz_axis": "at right angles to c"}}}, "ground_state": {"method": "r²SCAN", "program": "dft", "energy_above_hull_meV_per_atom": 55, "magnetic_order": "none"}, "notes_on_the_results": {"notes": ["At Ru, a coarser mesh of k-points changes the quadrupole coupling by 0.01 mm/s.", "By Löwdin's projections, Ru's d orbitals hold 7.19 electrons, and dxy + dx²−y² − (dxz + dyz)/2 − dz² is −0.01, with z along the axis of Vzz. These counts move charge from anions to cations, so they compare only between sites with like neighbours, and to about 0.03 electron. A positive imbalance makes Vzz more positive, but uneven p orbitals, which aren't counted, often outweigh it."]}, "run_times": {"this_property": ["r²SCAN single point with electric field gradients, 2 runs (14 atoms): 15 s (588 k-points) and 24 s (1,125 k-points) on 16 vCPUs (Intel Xeon).", "r²SCAN single point (14 atoms, 588 k-points): 18 s on 16 vCPUs (Intel Xeon).", "Together these used 15 vCPU-minutes."]}}